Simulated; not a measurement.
{"formula": "MgTi5N6", "space_group": "C2/m", "property": "Bader charges", "method": {"name": "r²SCAN, with Bader's analysis of the density", "program": "our DFT code", "known_error": "In our tests on over 100 crystals, our DFT code's and VASP's mean charges of an element differed by 0.01 e in the median, and by about 0.3 e at most, in perchlorates, where our DFT code's match a calculation with all the electrons."}, "notes": ["A Bader charge is not an oxidation state: in a salt it's usually smaller, and in an alloy it also counts how the atoms share the space.", "Our own script averages the atoms' charges, and gives any maximum of the density on a bond between two like atoms of a non-metal or metalloid to those atoms.", "Electrons between the atoms, as in an electride, count as an atom's unless the density has a maximum there."], "structure": {"cell": {"a": 5.19, "b": 8.975, "c": 5.194, "beta": 109.62}, "sites": [["Mg", "2a", 0, 0, 0], ["Ti", "2d", 0, 0.5, 0.5], ["Ti", "4g", 0, 0.3345, 0], ["Ti", "4h", 0, 0.1631, 0.5], ["N", "4i", 0.2512, 0, 0.7516], ["N", "8j", 0.2479, 0.3323, 0.7457]], "relaxed_in": "r²SCAN", "starting_structure": "a calculated one from the Alexandria database"}, "values": {"mean_charges_e": {"Mg": 1.72, "Ti": 1.88, "N": -1.86}, "mean_basin_volumes_Å3": {"Mg": 4.2, "Ti": 7.6, "N": 11.9}}, "ground_state": {"method": "r²SCAN", "program": "our DFT code", "energy_above_hull_meV_per_atom": 0, "magnetic_order": "none"}, "run_times": {"this_property": ["Our DFT code, r²SCAN single point with Bader charges (12 atoms, 768 k-points): 12 s on 16 vCPUs (AMD EPYC)."]}}